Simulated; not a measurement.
{"formula": "Ca6Sb3P", "space_group": "P2_1/c", "property": "band gap under pressure", "method": {"name": "r²SCAN+rVV10, from cells of slightly less and more volume with the shape and atoms relaxed, at 0 K", "program": "dft", "known_error": "In our tests of r²SCAN on nine mostly stiff crystals without moments, the gap's dE/d ln V was on average 1.0 eV from the measured one and its dE/dP 7 meV per GPa, though a soft crystal's error per GPa can be many times that."}, "notes": ["The slopes leave out spin–orbit coupling, which can change them.", "The remaining notes are on the crystal's structure and ground state.", "The gap in r²SCAN+rVV10 is typically 20 to 30% too narrow, by our tests."], "structure": {"cell": {"a": 7.567, "b": 8.06, "c": 13.065, "beta": 124.88}, "sites": [["Ca", "4e", 0.1358, 0.1812, 0.4381], ["Ca", "4e", 0.2479, 0.7037, 0.4268], ["Ca", "4e", 0.3985, 0.0689, 0.2601], ["Sb", "2a", 0, 0, 0], ["Sb", "4e", 0.2233, 0.0739, 0.7468], ["P", "2d", 0.5, 0, 0.5]], "relaxed_in": "r²SCAN+rVV10", "starting_structure": "a calculated one from the Alexandria database"}, "values": {"gap_slope_with_pressure_meV_per_GPa": -32.2, "gap_slope_with_log_volume_eV": 1.16, "least_direct_gap_slope_with_log_volume_eV": 1.16, "hydrostatic_bulk_modulus_GPa": 36.1}, "ground_state": {"method": "r²SCAN+rVV10", "program": "dft", "energy_above_hull_meV_per_atom": 63, "band_gap_eV": 1.27, "band_gap_with_spin_orbit_eV": 1.21, "magnetic_order": "none"}, "notes_on_the_results": {"notes": ["With 2% less and more volume (steps of 0.02 in ln V), and the shape and atoms relaxed, the pressure changes by +0.75 and −0.69 GPa, which is a bulk modulus of 36.1 GPa. Each 1% of volume changes a by 0.34%, b by 0.17% and c by 0.44%, and the angles too.", "The r²SCAN+rVV10 gap changes by −23 meV when squeezed and by +24 meV when stretched, so dE/d ln V is 1.16 eV and dE/dP is −32.2 meV per GPa.", "The gap stays direct, so the least direct gap has nearly the same slope."]}, "run_times": {"this_property": ["r²SCAN+rVV10 relaxation in a fixed cell, 9 runs (20 atoms, 72 k-points): from 21 s (4 steps) to 77 s (3 steps) on 16 vCPUs, summing to 6.5 min.", "r²SCAN+rVV10 single point with band energies, 3 runs (20 atoms, 18 k-points, bands at 47 k-points): 11 to 23 s each on 16 vCPUs, summing to 52 s.", "Together these used 2.0 vCPU-hours."]}}